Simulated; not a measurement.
{"formula": "ScVSi", "space_group": "Pnma", "property": "electric field gradients and quadrupole couplings", "method": {"name": "r²SCAN", "program": "dft", "known_error": "In our tests on 74 crystals, none a known magnet or with a U, 83 quadrupole couplings lay typically 10% from the measured ones, but small ones can be far off, and in four salts with nearly degenerate d orbitals Fe's Mössbauer splittings were mostly 1.6 to 3 times too large."}, "notes": ["The gradients are for atoms at rest. Vzz is the tensor's principal value of largest size. A coupling is the size of eQVzz/h, for the isotope's tabulated quadrupole moment Q (Stone, IAEA, INDC(NDS)-0833, 2021).", "The gradients are those of the magnetic state, whose order, uneven filling of the orbitals or slight distortion can give a site a gradient or an asymmetry that the structure's symmetry forbids. Where it makes a site's atoms differ, the largest is given. An NQR line leaves out the hyperfine field of that order, which would split it.", "The remaining notes are on the crystal's structure and ground state.", "A non-collinear magnetic order, of which none was calculated, may be lower.", "r²SCAN can give a metal moments that are too large, or that the real one lacks, and can choose the wrong order.", "r²SCAN's large moments on V made several metals' volumes over 5% too large in our tests."], "caution": "Some of these results are doubtful; see the notes after them.", "values": {"sites": {"Sc": {"Vzz_1e21_V_per_m2": -0.91, "asymmetry": 0.13, "isotope": "45Sc", "quadrupole_coupling_size_MHz": 4.82, "highest_NQR_line_MHz": 1.03}, "V": {"Vzz_1e21_V_per_m2": 2.36, "asymmetry": 0.16, "Vzz_axis": "at 47° to its shortest bond (to Si)", "isotope": "51V", "quadrupole_coupling_size_MHz": 2.97, "highest_NQR_line_MHz": 0.634}, "Si": {"Vzz_1e21_V_per_m2": -0.77, "asymmetry": 0.52}}}, "structure": {"cell": {"a": 6.82, "b": 3.688, "c": 8.076}, "sites": [["Sc", "4c", 0.0466, 0.25, 0.1692], ["V", "4c", 0.1239, 0.25, 0.5578], ["Si", "4c", 0.2551, 0.25, 0.8667]], "relaxed_in": "r²SCAN", "starting_structure": "a calculated one from the Alexandria database"}, "ground_state": {"method": "r²SCAN", "program": "dft", "energy_above_hull_meV_per_atom": 22, "magnetic_order": "antiferromagnetic"}, "notes_on_the_results": {"notes": ["By Löwdin's projections, V's d orbitals hold 3.92 electrons, and dxy + dx²−y² − (dxz + dyz)/2 − dz² is +0.10, with z along the axis of Vzz. These counts move charge from anions to cations, so they compare only between sites with like neighbours, and to about 0.03 electron. A positive imbalance makes Vzz more positive, but uneven p orbitals, which aren't counted, often outweigh it.", "At Sc and Si, a coarser mesh of k-points may change the gradient by up to a quarter, or by 0.04 × 10²¹ V/m² where it is small.", "The remaining notes are on the crystal's structure and ground state.", "Another structure of this formula, one from Alexandria in space group P4/nmm, lies 19 meV per atom below the crystal.", "In its magnetic order, a distortion strains the crystal by up to 0.6% and shifts atoms by up to 0.01 Å, which is averaged out in the structure that is given."]}, "run_times": {"this_property": ["r²SCAN single point with electric field gradients, 2 runs (24 atoms, spin-polarised): 23 s (240 k-points) and 48 s (490 k-points) on 16 vCPUs (AMD EPYC).", "r²SCAN single point (24 atoms, 240 k-points, spin-polarised): 34 s on 16 vCPUs (AMD EPYC).", "Together these used 28 vCPU-minutes."]}}